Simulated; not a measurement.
{"formula": "GdSiBO5", "space_group": "P3_1", "property": "electric field gradients and quadrupole couplings", "method": {"name": "r²SCAN", "program": "dft", "known_error": "In our tests on 74 crystals, none a known magnet or with a U, 83 quadrupole couplings lay typically 10% from the measured ones, but small ones can be far off, and in four salts with nearly degenerate d orbitals Fe's Mössbauer splittings were mostly 1.6 to 3 times too large."}, "notes": ["The gradients are for atoms at rest. Vzz is the tensor's principal value of largest size. A coupling is the size of eQVzz/h, for the isotope's tabulated quadrupole moment Q (Stone, IAEA, INDC(NDS)-0833, 2021). A site's number counts its element's sites in the structure's order.", "Spin–orbit coupling is left out, which can move the gradients at and beside Gd. In our tests it moved some heavy elements' by next to nothing, and Bi's in Bi₂Se₃ by over half.", "The gradient at Gd is less sure than the known error says: in our tests on three metals, Gd's was 0.4 to 1.6 times the measured one.", "The gradients are those of the magnetic state, whose order, uneven filling of the orbitals or slight distortion can give a site a gradient or an asymmetry that the structure's symmetry forbids. Where it makes a site's atoms differ, the largest is given. An NQR line leaves out the hyperfine field of that order, which would split it.", "The remaining notes are on the crystal's structure and ground state.", "The gap in r²SCAN is typically 20 to 30% too narrow, by our tests.", "r²SCAN can choose the wrong magnetic order, or give one to a crystal that really has none."], "caution": "Some of these results are doubtful; see the notes after them.", "values": {"sites": {"Gd": {"Vzz_1e21_V_per_m2": -21.4, "asymmetry": 0.61, "isotope": "155Gd", "quadrupole_coupling_size_MHz": 658, "highest_NQR_line_MHz": 349}, "Si": {"Vzz_1e21_V_per_m2": -4.11, "asymmetry": 0.97}, "B": {"Vzz_1e21_V_per_m2": 0.62, "asymmetry": 0.79, "Vzz_axis": "at right angles to c", "isotope": "11B", "quadrupole_coupling_size_MHz": 0.611, "highest_NQR_line_MHz": 0.336}, "O1": {"Vzz_1e21_V_per_m2": -9.47, "asymmetry": 0.91, "isotope": "17O", "quadrupole_coupling_size_MHz": 5.86, "highest_NQR_line_MHz": 1.57}, "O2": {"Vzz_1e21_V_per_m2": 7.14, "asymmetry": 0.4, "isotope": "17O", "quadrupole_coupling_size_MHz": 4.42, "highest_NQR_line_MHz": 1.29}, "O3": {"Vzz_1e21_V_per_m2": 4.17, "asymmetry": 0.2, "isotope": "17O", "quadrupole_coupling_size_MHz": 2.58, "highest_NQR_line_MHz": 0.767}, "O4": {"Vzz_1e21_V_per_m2": 7.33, "asymmetry": 0.54, "isotope": "17O", "quadrupole_coupling_size_MHz": 4.54, "highest_NQR_line_MHz": 1.3}, "O5": {"Vzz_1e21_V_per_m2": 4.01, "asymmetry": 0.54, "isotope": "17O", "quadrupole_coupling_size_MHz": 2.48, "highest_NQR_line_MHz": 0.708}}}, "structure": {"cell": {"a": 6.729, "c": 6.564}, "sites": [["Gd", "3a", 0.0008, 0.4196, 0], ["Si", "3a", 0.0014, 0.4234, 0.4976], ["B", "3a", 0.1177, 0.1003, 0.3653], ["O", "3a", 0.0725, 0.015, 0.5708], ["O", "3a", 0.141, 0.3348, 0.3488], ["O", "3a", 0.1493, 0.6102, 0.668], ["O", "3a", 0.3561, 0.1588, 0.3082], ["O", "3a", 0.5214, 0.3842, 0.6645]], "relaxed_in": "r²SCAN", "starting_structure": "a calculated one from the Open Quantum Materials Database"}, "ground_state": {"method": "r²SCAN", "program": "dft", "energy_above_hull_meV_per_atom": 1, "magnetic_order": "ferromagnetic", "kind_of_order_is_decided_in_this_method": false}, "notes_on_the_results": {"notes": ["By Löwdin's projections, B's p orbital along the axis of Vzz holds 0.57 electrons, and the two across it 0.60 each on average. These counts move charge from anions to cations, so they compare only between sites with like neighbours, and to about 0.03 electron. In our tests an imbalance of under 0.2 electron followed the gradient poorly.", "Where the asymmetry is near 1, Vzz's sign and axis say little.", "The remaining notes are on the crystal's structure and ground state.", "Learned potentials relaxed some other structures of this formula and put them higher, and DFT didn't calculate them, so one may still be lower.", "The magnetic order is undecided, since the lowest states are too close to rank with confidence."]}, "run_times": {"this_property": ["r²SCAN single point with electric field gradients (24 atoms, 180 k-points, spin-polarised): 73 s on 16 vCPUs (Intel Xeon).", "r²SCAN single point (24 atoms, 180 k-points, spin-polarised): 99 s on 16 vCPUs (Intel Xeon).", "Together these used 46 vCPU-minutes."]}}